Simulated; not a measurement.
{"formula": "CsNaRhCl6", "space_group": "P312", "property": "effective masses", "method": {"name": "r²SCAN+rVV10 without spin–orbit coupling or phonons, as the bare bands' conductivity masses, averaged over each edge's carriers at 300 K", "program": "The DFT code and BoltzTraP2 26.3.1", "known_error": "Our tests don't cover masses that fail their checks, or that are from a gap under 0.1 eV."}, "notes": ["Carrier masses, by BoltzTraP2 on the DFT code's bands in r²SCAN+rVV10 without spin–orbit coupling, whose gap is 0.06 eV. They are averaged over the carriers in all of a band edge's valleys at 300 K, with one relaxation time. The figures in these notes are only a guide, and aren't given as values.", "Values are capped at 50 mₑ. A heavier mass is only rough, and the interpolation's noise can make it far too light.", "The remaining notes are on the crystal's structure and ground state.", "Without a U, the gap in r²SCAN+rVV10 of a compound with moments on an open d shell can be several times too narrow.", "r²SCAN+rVV10 can choose the wrong magnetic order, or give one to a crystal that really has none."], "caution": "Some of these results are doubtful; see the notes after them.", "values": {"electron_mass_mₑ": null, "hole_mass_mₑ": null}, "structure": {"cell": {"a": 6.677, "c": 7.472}, "sites": [["Cs", "1a", 0, 0, 0], ["Na", "1d", "1/3", "2/3", 0.5], ["Rh", "1f", "2/3", "1/3", 0.5], ["Cl", "6l", 0.3848, 0.0469, 0.6798]], "relaxed_in": "r²SCAN+rVV10", "starting_structure": "a calculated one from the Alexandria database"}, "ground_state": {"method": "r²SCAN+rVV10", "program": "dft", "energy_above_hull_meV_per_atom": 104, "magnetic_order": "antiferromagnetic", "kind_of_order_is_decided_in_this_method": false}, "notes_on_the_results": {"notes": ["Electrons: 1.76 mₑ in the ab plane and 3300 along c, with a harmonic mean of 2.65. Their density-of-states mass, with all bands and valleys, is 2.61 mₑ. At the edge's own wavevector, the next band of its spin lies 2.20 eV higher. Among the states within 0.1 eV of the edge, that vertical distance falls to about 2.06 eV.", "Holes: 5.12 mₑ in the ab plane and 1300 along c, with a harmonic mean of 7.66. Their density-of-states mass, with all bands and valleys, is 9.53 mₑ. At the edge's own wavevector, the next band of its spin lies 0.28 eV lower. Among the states within 0.1 eV of the edge, that vertical distance falls to about 0.06 eV.", "The magnetic cell is twice as large as the crystal's primitive cell. That folds the bands, so the next band can be the same one, brought from another wavevector.", "With a gap under 0.1 eV the masses are unsure, since a slight error in the levels could close it, or change a light mass greatly.", "The remaining notes are on the crystal's structure and ground state.", "The magnetic order is undecided, since the lowest states are too close to rank with confidence.", "The Rh ions lie on a symmetry axis and, by a rough count from the net moment, may have their d level partly filled. Uniform strains that split it led to no clearly lower state, but no run started from a Jahn–Teller distortion that alternates from ion to ion. So r²SCAN+rVV10 could have missed a gap that needs such a distortion, or an order of the orbitals or charges.", "The ground state leaves out spin–orbit coupling, which is strong on Rh, and can change or remove the moments, and with them the order and any gap."]}, "run_times": {"this_property": ["r²SCAN+rVV10 single point with band energies, 4 runs (18 atoms, 256 k-points, spin-polarised): from 59 s (bands at 17 k-points) to 3.7 min (bands at 320 k-points) on 16 vCPUs (Intel Xeon), summing to 10 min.", "BoltzTraP2, band interpolation and Boltzmann transport (18 atoms, 10 bands, 77 irreducible k-points): 3 s on 4 vCPUs (AMD EPYC).", "Together these used 2.7 vCPU-hours."]}}